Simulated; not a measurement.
{"material": "CoAl(110) on SiC(10−10) (4H structure)", "family": "metal films on covalent crystals", "design": {"metal": "CoAl(110)", "substrate": "4H-SiC(10-10)"}, "interface": "CoAl(110) on SiC(10−10) (4H structure)", "metal_structure": "caesium chloride", "model": "A clean film on a clean face, at 0 K. It is strained to a common cell with at least six of its atoms to a layer, and never to a smaller one or a multiple of that, even where the two lattices match, so it usually meets the face at many different sites. The work of adhesion is the work to part them, or twice the metal's surface energy if that is less. The contact angle follows from it by the Young–Dupré equation.", "method": "r²SCAN+rVV10 with PAW at 450 eV, in the DFT code. The learned potential PET-MAD searched for the face's reconstruction and the film's placing, and DFT relaxed the lowest that it found, with the ceramic's lower half held and the film's outer layers rigid. There is no dipole correction. Each material's crystal and surface energy, and an insulator's band edges, were calculated once beforehand, and aren't among this design's timed runs.", "check_against_measurements": {"summary": "This method failed its check. The work of adhesion was compared with published wetting, mostly read at second hand. Nearly all is of liquid drops, whose works were divided by 0.78, the median ratio of the liquids' measured tensions to the calculated surface energies. On 27 pairs, changes were 0.65 J/m² off, where 0.45 was allowed and predicting none gives 0.61, and the values were 0.7 J/m² too high on average, perhaps because the measured faces were oxidised. Changes of metal on one crystal were 0.44 off, against 0.70, and changes of crystal 0.92, against 0.36. The angle was not scored, and the height and the barrier are unchecked. Only six of the listed crystals were compared, and no film of Sb, Bi or a compound.", "properties": {}}, "warnings": ["The film is perfectly ordered, and none of its elements is let gather at a face. Its contact angle is only formal."], "work_of_adhesion_J_per_m2": 2.97, "work_to_part_J_per_m2": 2.97, "work_to_part_before_sides_relax_J_per_m2": 4.31, "work_to_part_by_PET_MAD_J_per_m2": 2.66, "given_back_as_sides_relax_J_per_m2": {"film": 0.55, "ceramic": 0.79}, "contact_angle_degrees": 84, "metal_surface_energy_J_per_m2": 2.67, "ceramic_surface_energy_mean_of_both_faces_J_per_m2": 3.38, "first_layer_above_highest_ceramic_atom_angstrom": 1.52, "first_layer_to_nearest_ceramic_atom": {"Al–Si": {"least_angstrom": 2.32, "mean_angstrom": 2.71, "film_atoms": 11, "film_atoms_near_the_least": 4, "near_means_within_angstrom": 0.35}, "Al–C": {"least_angstrom": 2.1, "mean_angstrom": 2.59, "film_atoms": 11, "film_atoms_near_the_least": 5, "near_means_within_angstrom": 0.35}, "Co–Si": {"least_angstrom": 2.1, "mean_angstrom": 2.59, "film_atoms": 11, "film_atoms_near_the_least": 4, "near_means_within_angstrom": 0.35}, "Co–C": {"least_angstrom": 2.04, "mean_angstrom": 2.49, "film_atoms": 11, "film_atoms_near_the_least": 6, "near_means_within_angstrom": 0.35}}, "in_the_top_angstrom_of_a_cell_of_the_bare_face": "3 C and 3 Si", "area_angstrom2": 123.8, "film_principal_strains": [0.0174, -0.0148], "angle_as_laid_between_film_shortest_in_plane_bond_and_face_shortest_repeat_degrees": 22.3, "k_mesh": [3, 3, 1], "electron_barrier_with_HSE06_edges_eV": 1.6, "ceramic_HSE06_gap_on_its_mesh_eV": 3.14, "barrier_range_over_the_middle_atoms_eV": 0.85, "barrier_definition": "The bulk's HSE06 conduction edge, lined up on the electrostatic potential at the slab's middle atoms, less the slab's r²SCAN+rVV10 Fermi level. The range is the span of those atoms' line-ups. That span is between single sites of a thin, relaxed slab, and isn't the mean's error. In 173 test designs the innermost atoms alone moved the mean by at most about 0.25 eV.", "bulk_HSE06_and_r2SCAN_edges_seconds_on_16_CPUs": 20, "crystals": ["SiC is indexed in P63mc, with a = 3.075 Å, c = 10.067 Å, as DFT relaxed it. It started from the Materials Project's entry mp-11714, which PET-MAD relaxed first.", "CoAl is indexed in Pm-3m, with a = 2.818 Å, as DFT relaxed it. It started from the Materials Project's entry mp-284, which PET-MAD relaxed first."], "structure_relaxed_by_PET_MAD": {"cell_angstrom": [[6.149, 10.067, 0.0], [-6.149, 10.067, 0.0], [0.0, 0.0, 28.252]], "elements": ["Si", "Si", "Si", "Si", "C", "C", "C", "C", "Si", "Si", "Si", "Si", "Si", "Si", "Si", "Si", "C", "C", "C", "C", "C", "C", "C", "C", "Si", "Si", "Si", "Si", "C", "C", "C", "C", "Si", "Si", "Si", "Si", "C", "C", "C", "C", "Si", "Si", "Si", "Si", "Si", "Si", "Si", "Si", "C", "C", "C", "C", "C", "C", "C", "C", "Si", "Si", "Si", "Si", "C", "C", "C", "C", "Si", "Si", "Si", "Si", "C", "C", "C", "C", "Si", "Si", "Si", "Si", "Si", "Si", "Si", "Si", "C", "C", "C", "C", "C", "C", "C", "C", "Si", "Si", "Si", "Si", "C", "C", "C", "C", "Si", "Si", "Si", "Si", "C", "C", "C", "C", "Si", "Si", "Si", "Si", "Si", "Si", "Si", "Si", "C", "C", "C", "C", "C", "C", "C", "C", "Si", "Si", "Si", "Si", "C", "C", "C", "C", "Al", "Al", "Al", "Al", "Al", "Al", "Al", "Al", "Al", "Al", "Al", "Co", "Co", "Co", "Co", "Co", "Co", "Co", "Co", "Co", "Co", "Co", "Al", "Al", "Al", "Al", "Al", "Al", "Al", "Al", "Al", "Al", "Al", "Co", "Co", "Co", "Co", "Co", "Co", "Co", "Co", "Co", "Co", "Co", "Al", "Al", "Al", "Al", "Al", "Al", "Al", "Al", "Al", "Al", "Al", "Co", "Co", "Co", "Co", "Co", "Co", "Co", "Co", "Co", "Co", "Co", "Al", "Al", "Al", "Al", "Al", "Al", "Al", "Al", "Al", "Al", "Al", "Co", "Co", "Co", "Co", "Co", "Co", "Co", "Co", "Co", "Co", "Co"], "positions_angstrom": [[4.612, 7.661, 5.551], [1.537, 7.661, 5.551], [-4.612, 7.661, 5.551], [-1.537, 7.661, 5.551], [4.612, 9.376, 5.5], [1.537, 9.376, 5.5], [-4.612, 9.376, 5.5], [-1.537, 9.376, 5.5], [-3.075, 10.15, 6.136], [-0.0, 0.084, 6.136], [-0.0, 10.15, 6.136], [3.075, 10.15, 6.136], [-3.074, 15.031, 6.415], [0.0, 4.964, 6.415], [0.0, 15.031, 6.415], [3.075, 15.031, 6.415], [-3.074, 11.982, 6.32], [0.0, 1.916, 6.32], [0.0, 11.982, 6.32], [3.075, 11.982, 6.32], [3.075, 6.797, 6.117], [0.0, 6.797, 6.117], [0.0, 16.863, 6.117], [-3.075, 6.797, 6.117], [-1.537, 12.534, 7.105], [-4.612, 12.534, 7.105], [1.538, 12.534, 7.105], [4.612, 12.534, 7.105], [-1.537, 14.439, 7.177], [1.538, 4.372, 7.177], [1.538, 14.439, 7.177], [-1.537, 4.372, 7.177], [3.075, 7.592, 8.034], [-0.0, 7.592, 8.034], [0.0, 17.659, 8.034], [-3.075, 7.592, 8.034], [3.075, 9.459, 8.021], [0.0, 9.459, 8.021], [0.0, 19.526, 8.021], [-3.075, 9.459, 8.021], [-1.537, 10.079, 8.9], [-4.612, 10.079, 8.9], [1.537, 10.079, 8.9], [4.612, 10.079, 8.9], [-1.537, 15.11, 8.969], [1.537, 5.043, 8.969], [1.537, 15.11, 8.969], [-1.537, 5.043, 8.969], [-1.537, 11.961, 8.959], [-4.612, 11.961, 8.959], [1.537, 11.961, 8.959], [4.612, 11.961, 8.959], [-1.537, 16.989, 8.884], [1.537, 6.922, 8.884], [1.537, 16.989, 8.884], [-1.537, 6.922, 8.884], [-3.075, 12.584, 9.816], [0.0, 2.517, 9.816], [0.0, 12.584, 9.816], [3.075, 12.584, 9.816], [-3.075, 14.477, 9.816], [-0.0, 4.41, 9.816], [0.0, 14.477, 9.816], [3.075, 14.477, 9.816], [4.602, 7.572, 10.746], [1.537, 7.568, 10.728], [-4.625, 7.574, 10.734], [-1.544, 7.566, 10.727], [4.606, 9.45, 10.724], [1.543, 9.444, 10.694], [-4.624, 9.45, 10.726], [-1.543, 9.445, 10.697], [-3.074, 10.054, 11.603], [-0.014, -0.012, 11.638], [0.005, 10.059, 11.561], [3.063, 10.057, 11.616], [3.078, 5.056, 11.608], [0.009, 5.047, 11.601], [0.012, 15.128, 11.62], [-3.082, 5.058, 11.604], [-3.073, 11.949, 11.564], [0.006, 1.883, 11.573], [0.018, 11.956, 11.561], [3.072, 11.957, 11.584], [3.06, 6.934, 11.653], [0.0, 6.918, 11.608], [-0.008, 17.007, 11.651], [-3.093, 6.933, 11.622], [-1.522, 12.596, 12.369], [1.544, 2.508, 12.401], [1.539, 12.598, 12.437], [-1.53, 2.529, 12.398], [-1.532, 14.489, 12.46], [1.553, 4.401, 12.489], [1.551, 14.506, 12.528], [-1.539, 4.417, 12.449], [-0.049, 17.629, 13.516], [3.052, 7.549, 13.532], [-3.101, 7.549, 13.467], [-0.015, 7.515, 13.447], [-0.045, 19.504, 13.473], [3.038, 9.434, 13.429], [-3.06, 9.421, 13.405], [0.008, 9.393, 13.321], [-1.462, 10.01, 14.267], [-4.6, 9.95, 14.349], [1.466, 10.029, 14.287], [4.533, 10.086, 14.395], [-1.516, 15.152, 14.245], [1.547, 5.066, 14.279], [1.577, 15.154, 14.358], [-1.547, 5.071, 14.207], [-1.507, 11.89, 14.063], [-4.6, 11.873, 14.153], [1.518, 11.915, 14.177], [4.651, 11.966, 14.132], [-1.572, 17.006, 14.417], [1.492, 6.905, 14.397], [1.513, 17.052, 14.438], [-1.57, 6.916, 14.288], [-3.028, 12.514, 14.818], [0.062, 2.596, 14.883], [-0.056, 12.573, 14.971], [3.101, 12.508, 14.96], [-2.997, 14.382, 15.138], [-0.007, 4.436, 15.062], [0.0, 14.452, 15.084], [3.137, 14.437, 15.225], [8.214, 18.497, 16.577], [7.64, 21.285, 16.812], [4.831, 14.804, 16.818], [0.914, 13.941, 16.917], [4.324, 17.573, 16.317], [0.414, 16.677, 16.563], [3.716, 20.321, 16.764], [-0.192, 19.434, 16.712], [3.161, 23.132, 17.076], [5.324, 12.018, 17.038], [2.67, 25.84, 16.756], [3.751, 10.251, 16.707], [3.132, 13.068, 16.986], [6.661, 16.653, 16.552], [2.63, 15.652, 16.868], [5.962, 19.539, 16.54], [1.989, 18.474, 16.455], [5.401, 22.179, 17.013], [1.575, 21.394, 16.284], [4.829, 24.839, 16.739], [6.976, 13.89, 16.841], [4.362, 27.591, 16.559], [3.996, 8.863, 18.693], [3.417, 11.597, 18.822], [6.785, 15.339, 18.74], [2.877, 14.437, 18.861], [6.238, 18.046, 18.6], [2.324, 17.178, 18.684], [5.687, 20.726, 18.781], [1.755, 19.874, 18.655], [5.126, 23.576, 18.845], [1.188, 22.587, 18.792], [4.568, 26.319, 18.706], [7.918, 19.844, 18.741], [7.36, 22.618, 18.843], [4.578, 16.272, 18.703], [0.632, 15.356, 18.765], [3.99, 18.935, 18.693], [0.09, 18.051, 18.722], [3.441, 21.665, 18.834], [-0.486, 20.73, 18.839], [2.864, 24.499, 18.821], [5.105, 13.48, 18.843], [8.481, 17.15, 18.732], [8.188, 18.506, 20.76], [7.629, 21.251, 20.76], [4.834, 14.845, 20.76], [0.921, 13.93, 20.76], [4.275, 17.59, 20.76], [0.362, 16.675, 20.76], [3.716, 20.336, 20.76], [-0.197, 19.421, 20.76], [3.157, 23.081, 20.76], [5.393, 12.1, 20.76], [2.598, 25.827, 20.76], [3.716, 10.269, 20.76], [3.157, 13.015, 20.76], [6.511, 16.675, 20.76], [2.598, 15.76, 20.76], [5.952, 19.421, 20.76], [2.039, 18.506, 20.76], [5.393, 22.166, 20.76], [1.48, 21.251, 20.76], [4.834, 24.912, 20.76], [7.07, 13.93, 20.76], [4.275, 27.657, 20.76], [3.996, 8.897, 22.752], [3.436, 11.642, 22.752], [6.791, 15.303, 22.752], [2.877, 14.388, 22.752], [6.232, 18.048, 22.752], [2.318, 17.133, 22.752], [5.673, 20.794, 22.752], [1.759, 19.878, 22.752], [5.114, 23.539, 22.752], [1.2, 22.624, 22.752], [4.554, 26.284, 22.752], [7.909, 19.878, 22.752], [7.35, 22.624, 22.752], [4.554, 16.218, 22.752], [0.641, 15.303, 22.752], [3.996, 18.963, 22.752], [0.082, 18.048, 22.752], [3.436, 21.709, 22.752], [-0.477, 20.794, 22.752], [2.877, 24.454, 22.752], [5.114, 13.472, 22.752], [8.468, 17.133, 22.752]]}, "structure_relaxed_by_DFT": {"cell_angstrom": [[6.149, 10.067, 0.0], [-6.149, 10.067, 0.0], [0.0, 0.0, 28.252]], "elements": ["Si", "Si", "Si", "Si", "C", "C", "C", "C", "Si", "Si", "Si", "Si", "Si", "Si", "Si", "Si", "C", "C", "C", "C", "C", "C", "C", "C", "Si", "Si", "Si", "Si", "C", "C", "C", "C", "Si", "Si", "Si", "Si", "C", "C", "C", "C", "Si", "Si", "Si", "Si", "Si", "Si", "Si", "Si", "C", "C", "C", "C", "C", "C", "C", "C", "Si", "Si", "Si", "Si", "C", "C", "C", "C", "Si", "Si", "Si", "Si", "C", "C", "C", "C", "Si", "Si", "Si", "Si", "Si", "Si", "Si", "Si", "C", "C", "C", "C", "C", "C", "C", "C", "Si", "Si", "Si", "Si", "C", "C", "C", "C", "Si", "Si", "Si", "Si", "C", "C", "C", "C", "Si", "Si", "Si", "Si", "Si", "Si", "Si", "Si", "C", "C", "C", "C", "C", "C", "C", "C", "Si", "Si", "Si", "Si", "C", "C", "C", "C", "Al", "Al", "Al", "Al", "Al", "Al", "Al", "Al", "Al", "Al", "Al", "Co", "Co", "Co", "Co", "Co", "Co", "Co", "Co", "Co", "Co", "Co", "Al", "Al", "Al", "Al", "Al", "Al", "Al", "Al", "Al", "Al", "Al", "Co", "Co", "Co", "Co", "Co", "Co", "Co", "Co", "Co", "Co", "Co", "Al", "Al", "Al", "Al", "Al", "Al", "Al", "Al", "Al", "Al", "Al", "Co", "Co", "Co", "Co", "Co", "Co", "Co", "Co", "Co", "Co", "Co", "Al", "Al", "Al", "Al", "Al", "Al", "Al", "Al", "Al", "Al", "Al", "Co", "Co", "Co", "Co", "Co", "Co", "Co", "Co", "Co", "Co", "Co"], "positions_angstrom": [[4.612, 7.661, 5.551], [1.537, 7.661, 5.551], [-4.612, 7.661, 5.551], [-1.537, 7.661, 5.551], [4.612, 9.376, 5.5], [1.537, 9.376, 5.5], [-4.612, 9.376, 5.5], [-1.537, 9.376, 5.5], [-3.075, 10.15, 6.136], [-0.0, 0.084, 6.136], [-0.0, 10.15, 6.136], [3.075, 10.15, 6.136], [-3.074, 15.031, 6.415], [0.0, 4.964, 6.415], [0.0, 15.031, 6.415], [3.075, 15.031, 6.415], [-3.074, 11.982, 6.32], [0.0, 1.916, 6.32], [0.0, 11.982, 6.32], [3.075, 11.982, 6.32], [3.075, 6.797, 6.117], [0.0, 6.797, 6.117], [0.0, 16.863, 6.117], [-3.075, 6.797, 6.117], [-1.537, 12.534, 7.105], [-4.612, 12.534, 7.105], [1.538, 12.534, 7.105], [4.612, 12.534, 7.105], [-1.537, 14.439, 7.177], [1.538, 4.372, 7.177], [1.538, 14.439, 7.177], [-1.537, 4.372, 7.177], [3.075, 7.592, 8.034], [0.0, 7.592, 8.034], [0.0, 17.659, 8.034], [-3.075, 7.592, 8.034], [3.075, 9.459, 8.021], [0.0, 9.459, 8.021], [0.0, 19.526, 8.021], [-3.075, 9.459, 8.021], [-1.537, 10.079, 8.9], [-4.612, 10.079, 8.9], [1.537, 10.079, 8.9], [4.612, 10.079, 8.9], [-1.537, 15.11, 8.969], [1.537, 5.043, 8.969], [1.537, 15.11, 8.969], [-1.537, 5.043, 8.969], [-1.537, 11.961, 8.959], [-4.612, 11.961, 8.959], [1.537, 11.961, 8.959], [4.612, 11.961, 8.959], [-1.537, 16.989, 8.884], [1.537, 6.922, 8.884], [1.537, 16.989, 8.884], [-1.537, 6.922, 8.884], [-3.075, 12.584, 9.816], [0.0, 2.517, 9.816], [0.0, 12.584, 9.816], [3.075, 12.584, 9.816], [-3.075, 14.477, 9.816], [0.0, 4.41, 9.816], [0.0, 14.477, 9.816], [3.075, 14.477, 9.816], [4.606, 7.569, 10.735], [1.539, 7.566, 10.718], [-4.622, 7.572, 10.725], [-1.541, 7.564, 10.718], [4.612, 9.448, 10.723], [1.545, 9.443, 10.693], [-4.618, 9.449, 10.73], [-1.539, 9.443, 10.697], [-3.066, 10.055, 11.606], [-0.009, -0.01, 11.64], [0.007, 10.057, 11.562], [3.068, 10.058, 11.608], [3.083, 5.053, 11.596], [0.012, 5.047, 11.595], [0.014, 15.126, 11.609], [-3.08, 5.057, 11.596], [-3.07, 11.946, 11.568], [0.009, 1.883, 11.579], [0.02, 11.953, 11.56], [3.075, 11.953, 11.582], [3.064, 6.93, 11.632], [0.005, 6.919, 11.597], [-0.005, 17.004, 11.633], [-3.091, 6.932, 11.605], [-1.518, 12.594, 12.364], [1.549, 2.508, 12.404], [1.543, 12.599, 12.428], [-1.529, 2.53, 12.398], [-1.527, 14.482, 12.446], [1.559, 4.399, 12.479], [1.552, 14.501, 12.513], [-1.537, 4.413, 12.438], [-0.038, 17.626, 13.492], [3.063, 7.549, 13.5], [-3.09, 7.548, 13.447], [-0.013, 7.521, 13.435], [-0.035, 19.503, 13.475], [3.049, 9.434, 13.411], [-3.041, 9.423, 13.408], [0.014, 9.399, 13.322], [-1.446, 10.014, 14.283], [-4.582, 9.948, 14.348], [1.484, 10.029, 14.276], [4.531, 10.081, 14.392], [-1.506, 15.142, 14.223], [1.551, 5.074, 14.264], [1.586, 15.157, 14.343], [-1.535, 5.065, 14.195], [-1.507, 11.894, 14.072], [-4.593, 11.864, 14.158], [1.527, 11.916, 14.164], [4.641, 11.956, 14.133], [-1.566, 16.992, 14.38], [1.502, 6.913, 14.362], [1.524, 17.041, 14.387], [-1.562, 6.909, 14.26], [-3.024, 12.532, 14.825], [0.055, 2.584, 14.87], [-0.036, 12.577, 14.951], [3.097, 12.514, 14.968], [-2.997, 14.403, 15.111], [0.007, 4.408, 15.018], [0.007, 14.443, 15.061], [3.138, 14.434, 15.194], [8.186, 18.507, 16.559], [7.624, 21.308, 16.801], [4.805, 14.831, 16.814], [0.905, 13.966, 16.898], [4.321, 17.56, 16.28], [0.391, 16.678, 16.584], [3.676, 20.267, 16.749], [-0.205, 19.449, 16.707], [3.121, 23.171, 17.071], [5.298, 12.025, 17.02], [2.648, 25.863, 16.731], [3.72, 10.241, 16.67], [3.118, 13.103, 16.984], [6.61, 16.675, 16.639], [2.612, 15.702, 16.854], [5.938, 19.563, 16.547], [1.977, 18.446, 16.447], [5.34, 22.16, 16.956], [1.61, 21.425, 16.269], [4.814, 24.842, 16.722], [6.951, 13.955, 16.82], [4.344, 27.61, 16.519], [3.972, 8.878, 18.666], [3.396, 11.611, 18.795], [6.763, 15.356, 18.737], [2.858, 14.461, 18.848], [6.218, 18.071, 18.6], [2.299, 17.182, 18.674], [5.658, 20.744, 18.76], [1.725, 19.88, 18.634], [5.1, 23.577, 18.813], [1.157, 22.601, 18.765], [4.545, 26.335, 18.676], [7.893, 19.866, 18.715], [7.33, 22.636, 18.818], [4.56, 16.291, 18.706], [0.6, 15.36, 18.753], [3.965, 18.943, 18.685], [0.065, 18.066, 18.704], [3.404, 21.666, 18.788], [-0.511, 20.742, 18.828], [2.841, 24.528, 18.807], [5.087, 13.496, 18.825], [8.464, 17.168, 18.71], [8.162, 18.52, 20.742], [7.603, 21.265, 20.742], [4.808, 14.859, 20.742], [0.895, 13.944, 20.742], [4.249, 17.605, 20.742], [0.336, 16.69, 20.742], [3.69, 20.35, 20.742], [-0.223, 19.435, 20.742], [3.131, 23.096, 20.742], [5.367, 12.114, 20.742], [2.572, 25.841, 20.742], [3.69, 10.284, 20.742], [3.131, 13.029, 20.742], [6.485, 16.69, 20.742], [2.572, 15.774, 20.742], [5.926, 19.435, 20.742], [2.013, 18.52, 20.742], [5.367, 22.18, 20.742], [1.454, 21.265, 20.742], [4.808, 24.926, 20.742], [7.044, 13.944, 20.742], [4.249, 27.671, 20.742], [3.97, 8.911, 22.734], [3.411, 11.656, 22.734], [6.765, 15.317, 22.734], [2.852, 14.402, 22.734], [6.206, 18.062, 22.734], [2.293, 17.147, 22.734], [5.647, 20.808, 22.734], [1.734, 19.893, 22.734], [5.088, 23.553, 22.734], [1.174, 22.638, 22.734], [4.529, 26.299, 22.734], [7.883, 19.893, 22.734], [7.324, 22.638, 22.734], [4.529, 16.232, 22.734], [0.615, 15.317, 22.734], [3.97, 18.978, 22.734], [0.056, 18.062, 22.734], [3.411, 21.723, 22.734], [-0.503, 20.808, 22.734], [2.852, 24.468, 22.734], [5.088, 13.487, 22.734], [8.442, 17.147, 22.734]]}, "run_times": ["search of a film's placings with PET-MAD (216 atoms): 272 s on 16 vCPUs (AMD EPYC).", "r²SCAN+rVV10 relaxation of a slab, 5 runs (88 to 216 atoms): 50 to 1,544 s each on 16 vCPUs (AMD EPYC, Intel Xeon).", "r²SCAN+rVV10 levels of a slab (216 atoms): 168 s on 16 vCPUs (Intel Xeon)."]}